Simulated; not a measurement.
{"formula": "CaBi2S2F4", "space_group": "I4/mmm", "property": "phonon spectrum", "method": {"name": "harmonic phonons by finite displacements in r²SCAN", "program": "Our DFT code for the forces and phonopy 4.13 for the interpolation, with our own scripts for the force constants and sums", "known_error": "In our tests of r²SCAN, 11 of 136 crystals with a measured structure had an imaginary mode, and in 7 crystals whose lowest mode was at 20i to 73i cm⁻¹, VASP's lay within 9 cm⁻¹ of it."}, "notes": ["The force constants are from frozen waves at 10 distinct wavevectors, on a superlattice that is at least 11 Å across.", "The LO–TO splitting is from Born charges and ε∞ found by perturbation theory in our DFT code with r²SCAN.", "The optical frequencies at Γ are without the shift of the longitudinal modes.", "The zone's boundary is listed only where a wave doubles the cell.", "The dispersion's lines are in the reciprocal axes of the conventional cell, and run from Γ up to the wave that doubles the primitive cell. At ζ = 0 the longitudinal modes have their shift for that direction.", "A negative frequency is an imaginary one.", "Wavevectors q are in the reciprocal axes of the conventional cell.", "The vibrations are calculated without spin–orbit coupling, which can shift them with such heavy atoms.", "The remaining notes are on the crystal's structure and ground state.", "Without spin–orbit coupling, the gap in r²SCAN of a compound of Pb, Bi or Po can be far wider than the real one, as it is in PbTe and Bi₂Te₃.", "With spin–orbit coupling a gap in r²SCAN is usually too narrow, so it needn't be nearer the real one than the gap without."], "caution": "Some of these results are doubtful; see the notes after them.", "values": {"has_imaginary_modes": true, "most_imaginary_frequency_cm-1": -76, "most_imaginary_at": "Γ", "highest_frequency_cm-1": 432, "optical_frequencies_at_gamma_cm-1": [-76, -76, -38, -38, 116, 116, 116, 122, 122, 150, 183, 216, 216, 224, 225, 225, 264, 290, 299, 299, 309, 309, 320, 391], "highest_longitudinal_frequency_at_gamma_cm-1": 431, "frequencies_at_zone_boundary_cm-1": {"q = (0, 0, 1)": [-75, -75, -36, -36, 40, 40, 72, 72, 75, 84, 157, 157, 184, 198, 198, 213, 233, 233, 266, 281, 290, 299, 299, 309, 309, 389, 432], "q = (1/2, 0, 1/2)": [31, 32, 35, 36, 117, 131, 143, 155, 157, 172, 183, 204, 206, 209, 228, 231, 232, 243, 254, 278, 284, 284, 294, 302, 311, 320, 349], "q = (1/2, 1/2, 0)": [41, 42, 44, 65, 71, 73, 79, 89, 131, 131, 173, 191, 194, 194, 211, 222, 227, 239, 242, 256, 257, 281, 292, 292, 297, 338, 373]}, "dispersion_cm-1": {"(ζ, 0, 0)": {"ζ = 0": [-76, -38, -38, 0, 0, 0, 105, 115, 117, 122, 122, 150, 183, 195, 216, 224, 225, 225, 264, 284, 290, 299, 299, 309, 320, 329, 391], "ζ = 1/2": [31, 32, 34, 37, 116, 132, 143, 152, 163, 170, 183, 203, 204, 215, 224, 231, 232, 247, 250, 278, 281, 292, 294, 298, 311, 320, 349], "ζ = 1": [-75, -75, -36, -36, 40, 40, 72, 72, 75, 84, 157, 157, 184, 198, 198, 213, 233, 233, 266, 281, 290, 299, 299, 309, 309, 389, 432]}, "(ζ, ζ, 0)": {"ζ = 0": [-76, -38, -38, 0, 0, 0, 105, 115, 117, 122, 122, 150, 183, 195, 216, 224, 225, 225, 264, 284, 290, 299, 299, 309, 320, 329, 391], "ζ = 1/4": [12, 29, 38, 68, 75, 93, 102, 108, 140, 141, 186, 188, 194, 220, 226, 226, 231, 232, 244, 253, 268, 292, 297, 304, 315, 317, 379], "ζ = 1/2": [41, 42, 44, 65, 71, 73, 79, 89, 131, 131, 173, 191, 194, 194, 211, 222, 227, 239, 242, 256, 257, 281, 292, 292, 297, 338, 373]}, "(0, 0, ζ)": {"ζ = 0": [-76, -76, -38, -38, 0, 0, 0, 115, 115, 117, 122, 122, 183, 213, 216, 216, 225, 225, 264, 281, 290, 299, 299, 309, 309, 391, 431], "ζ = 1/2": [-76, -76, -37, -37, 23, 23, 42, 91, 91, 107, 145, 145, 183, 207, 207, 213, 230, 230, 265, 281, 290, 299, 299, 309, 309, 390, 432], "ζ = 1": [-75, -75, -36, -36, 40, 40, 72, 72, 75, 84, 157, 157, 184, 198, 198, 213, 233, 233, 266, 281, 290, 299, 299, 309, 309, 389, 432]}}, "density_of_states": {"bin_width_cm-1": 25, "percent_of_modes": [1, 8, 4, 5, 6, 6, 7, 6, 11, 12, 5, 11, 9, 1, 2, 2, 0, 0], "percent_imaginary": 2.9}, "mean_frequency_cm-1": null, "zero_point_energy_meV_per_atom": null, "vibrational_entropy_J_per_K_mol_atoms": null, "isochoric_heat_capacity_J_per_K_mol_atoms": null}, "structure": {"cell": {"a": 3.906, "c": 19.394}, "sites": [["Ca", "2a", 0, 0, 0], ["Bi", "4e", 0, 0, 0.3451], ["S", "4e", 0, 0, 0.1995], ["F", "8g", 0, 0.5, 0.0689]], "relaxed_in": "r²SCAN", "starting_structure": "a calculated one, made by putting other elements into a structure from the Materials Project or the Crystallography Open Database and relaxing it with the learned potential PET-OMat"}, "ground_state": {"method": "r²SCAN", "program": "our DFT code", "energy_above_hull_meV_per_atom": 22, "magnetic_order": "none"}, "notes_on_the_results": {"notes": ["There are imaginary modes at 5 of the 10 wavevectors that were calculated. The lowest calculated mode is 76i cm⁻¹ at Γ. It has 47% of its kinetic energy on S, 27% on Bi and 21% on F, and moves the atoms mostly perpendicular to c. S moves furthest. So the crystal would distort at 0 K, unless zero-point motion prevents it. Heat can make such a structure stable, which harmonic phonons can't show.", "The sums over the modes don't count as values, since they need every mode to be real. With every imaginary mode, which is 2.9% of all, taken as a real one of the same size, the sums over the zone give a mean frequency of 193 cm⁻¹, a zero-point energy of 35.9 meV per atom, and at 298 K an entropy of 32.8 and a heat capacity of 22.9 J/(K·mol of atoms)."]}, "run_times": {"this_property": ["Our DFT code, r²SCAN single point (9 atoms, 256 k-points): 13 s on 4 vCPUs (AMD EPYC).", "Our DFT code, r²SCAN single point, 55 runs: from 6 s (9 atoms, 256 k-points) to 49 s (36 atoms, 64 k-points) on 16 vCPUs (AMD EPYC), summing to 26 min.", "Our DFT code, r²SCAN DFPT permittivity and Born charges with their ground state (9 atoms, 100 k-points, 400-point k-mesh for the density and further k-points of its own for the field's response): 66 s on 4 vCPUs (AMD EPYC).", "phonopy, phonon spectrum and thermal properties from given force constants (9 atoms): 2 s on 4 vCPUs (AMD EPYC).", "phonopy, phonon density of states from given force constants (9 atoms): 2 s on 4 vCPUs (AMD EPYC).", "phonopy, phonon dispersion from given force constants (9 atoms): 1 s on 4 vCPUs (AMD EPYC).", "Together these used 6.9 vCPU-hours."]}}